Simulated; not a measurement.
{"material": "amorphous Nb₀.₆Sc₀.₄O₂.₁ on 4H-SiC", "family": "amorphous insulators on GaN and silicon carbide", "design": {"channel": "4H-SiC", "host": "Nb", "guest": "Sc", "share": 0.4, "nitrogen": 0}, "what": "one periodic stack of amorphous Nb₀.₆Sc₀.₄O₂.₁ and 4H-SiC(0001), with two interfaces", "formula": "Nb18Sc12C120H24O75Si120", "method": "Quenched from the melt with the learned potential PET-MAD, and partly relaxed in r²SCAN with the channel's inner planes held. The barriers use this stack's line-up, HSE06 edges for the channel, and dielectric-dependent PBE0 edges for the vibrating glass. The channel is two mirrored halves, whose backs are capped with hydrogen and face each other across a gap.", "check_against_measurements": {"summary": "Barriers for holes were compared with 18 photoemission values from three groups, mostly of simple oxides on GaN. A change of insulator within one group's values was 0.63 eV off, against 1.03 eV for predicting no change, but among the metal oxides alone it was hardly better than predicting no change. Barriers for electrons failed the same check (1.6 eV off, no better than no change), and oxynitrides, the interface's own dipole and the other properties are unchecked.", "properties": {"barrier for holes": {"bar": "missed, with an error in a change of 0.63 eV, where 0.5 was allowed and predicting no change gives 1.03", "least_change_taken_as_resolved": "0.65 eV"}}, "failed": {"barrier for electrons": "an error in a change of 1.63 eV, against a bar of 0.50 and 1.60 for predicting no change"}}, "known_limit": "Against 12 measured cases on GaN and SiC, ten of this method's conduction edges were within about 0.8 eV, as often high as low. MgO's was about 3 eV too low, and that of an oxide of Al and Ti 1.5 eV too high. So a change in the barrier for electrons between insulators was no better than predicting none.", "caveats": ["By our own rule, a cell is partly crystallised if its cations' strongest Bragg peak is over half a perfect crystal's. Glassy ones have 0.15 to 0.4 of it, and some lie between.", "The hybrid's gaps of these glasses can miss those of real films by about 2 eV either way. Silica's is 9.9 eV against a measured 8.9 (Afanas'ev and Stesmans, 2000), and MgO's barriers on GaN are 2.3 eV for holes and 0.1 for electrons, against a measured 1.2 and 2.8 (Supardan and colleagues, 2019)."], "quench_ps": 13.8, "partly_crystallised": false, "strongest_bragg_peak_of_the_cations": 0.249, "barriers_ev": {"electrons": -0.244, "holes": 2.406}, "r2scan_gap_at_one_k_point_ev": 1.039, "largest_force_left_ev_angstrom": 0.308, "structure_from_learned_potential": {"lattice_angstrom": [[9.228, 5.328, 0.0], [-9.228, 5.328, 0.0], [0.0, 0.0, 48.66]], "sites_fractional": [["Si", 0.0037, 0.5048, 0.5643], ["Si", 0.1726, 0.8394, 0.5624], ["Si", 0.0063, 0.0045, 0.5648], ["Si", 0.1728, 0.341, 0.5636], ["Si", 0.3381, 0.6749, 0.5619], ["Si", 0.3383, 0.1707, 0.5625], ["Si", 0.5044, 0.4998, 0.5626], ["Si", 0.6687, 0.8334, 0.5632], ["Si", 0.5048, 0.0046, 0.5612], ["Si", 0.6708, 0.3346, 0.5626], ["Si", 0.8347, 0.6671, 0.5639], ["Si", 0.8342, 0.1663, 0.5626], ["C", 0.1692, 0.6702, 0.5501], ["C", 0.3375, 0.0045, 0.5493], ["C", 0.1711, 0.1722, 0.5509], ["C", 0.3387, 0.506, 0.5505], ["C", 0.5044, 0.8377, 0.5494], ["C", 0.504, 0.3346, 0.5497], ["C", 0.6693, 0.6673, 0.55], ["C", 0.8377, 0.001, 0.551], ["C", 0.6705, 0.1695, 0.5493], ["C", 0.8367, 0.5021, 0.5504], ["C", 0.0027, 0.8357, 0.5513], ["C", 0.003, 0.3361, 0.5514], ["Si", 0.1665, 0.667, 0.5114], ["Si", 0.3338, 0.0008, 0.511], ["Si", 0.1671, 0.1676, 0.5118], ["Si", 0.3343, 0.501, 0.5115], ["Si", 0.5007, 0.8338, 0.511], ["Si", 0.5007, 0.3335, 0.5112], ["Si", 0.6671, 0.6666, 0.5115], ["Si", 0.8343, 1.0, 0.5119], ["Si", 0.6673, 0.1672, 0.511], ["Si", 0.8339, 0.5005, 0.5117], ["Si", 0.0, 0.8336, 0.512], ["Si", 0.0004, 0.3338, 0.5119], ["C", 0.1667, 0.5, 0.4986], ["C", 0.3333, 0.8333, 0.4986], ["C", 0.1667, 1.0, 0.4986], ["C", 0.3333, 0.3333, 0.4986], ["C", 0.5, 0.6667, 0.4986], ["C", 0.5, 0.1667, 0.4986], ["C", 0.6667, 0.5, 0.4986], ["C", 0.8333, 0.8333, 0.4986], ["C", 0.6667, 1.0, 0.4986], ["C", 0.8333, 0.3333, 0.4986], ["C", 0.0, 0.6667, 0.4986], ["C", 0.0, 0.1667, 0.4986], ["Si", 0.1667, 0.5, 0.4597], ["Si", 0.3333, 0.8333, 0.4597], ["Si", 0.1667, 1.0, 0.4597], ["Si", 0.3333, 0.3333, 0.4597], ["Si", 0.5, 0.6667, 0.4597], ["Si", 0.5, 0.1667, 0.4597], ["Si", 0.6667, 0.5, 0.4597], ["Si", 0.8333, 0.8333, 0.4597], ["Si", 0.6667, 1.0, 0.4597], ["Si", 0.8333, 0.3333, 0.4597], ["Si", 0.0, 0.6667, 0.4597], ["Si", 0.0, 0.1667, 0.4597], ["C", 0.1667, 0.6667, 0.4467], ["C", 0.3333, 0.0, 0.4467], ["C", 0.1667, 0.1667, 0.4467], ["C", 0.3333, 0.5, 0.4467], ["C", 0.5, 0.8333, 0.4467], ["C", 0.5, 0.3333, 0.4467], ["C", 0.6667, 0.6667, 0.4467], ["C", 0.8333, 0.0, 0.4467], ["C", 0.6667, 0.1667, 0.4467], ["C", 0.8333, 0.5, 0.4467], ["C", 0.0, 0.8333, 0.4467], ["C", 0.0, 0.3333, 0.4467], ["Si", 0.1667, 0.6667, 0.4079], ["Si", 0.3333, 0.0, 0.4079], ["Si", 0.1667, 0.1667, 0.4079], ["Si", 0.3333, 0.5, 0.4079], ["Si", 0.5, 0.8333, 0.4079], ["Si", 0.5, 0.3333, 0.4079], ["Si", 0.6667, 0.6667, 0.4079], ["Si", 0.8333, 0.0, 0.4079], ["Si", 0.6667, 0.1667, 0.4079], ["Si", 0.8333, 0.5, 0.4079], ["Si", 0.0, 0.8333, 0.4079], ["Si", 0.0, 0.3333, 0.4079], ["C", 1.0, 0.5, 0.3951], ["C", 0.1667, 0.8333, 0.3951], ["C", 0.0, 0.0, 0.3951], ["C", 0.1667, 0.3333, 0.3951], ["C", 0.3333, 0.6667, 0.3951], ["C", 0.3333, 0.1667, 0.3951], ["C", 0.5, 0.5, 0.3951], ["C", 0.6667, 0.8333, 0.3951], ["C", 0.5, 1.0, 0.3951], ["C", 0.6667, 0.3333, 0.3951], ["C", 0.8333, 0.6667, 0.3951], ["C", 0.8333, 0.1667, 0.3951], ["Si", 1.0, 0.5, 0.3562], ["Si", 0.1667, 0.8333, 0.3562], ["Si", 0.0, 0.0, 0.3562], ["Si", 0.1667, 0.3333, 0.3562], ["Si", 0.3333, 0.6667, 0.3562], ["Si", 0.3333, 0.1667, 0.3562], ["Si", 0.5, 0.5, 0.3562], ["Si", 0.6667, 0.8333, 0.3562], ["Si", 0.5, 1.0, 0.3562], ["Si", 0.6667, 0.3333, 0.3562], ["Si", 0.8333, 0.6667, 0.3562], ["Si", 0.8333, 0.1667, 0.3562], ["C", 0.1667, 0.6667, 0.3432], ["C", 0.3333, 0.0, 0.3432], ["C", 0.1667, 0.1667, 0.3432], ["C", 0.3333, 0.5, 0.3432], ["C", 0.5, 0.8333, 0.3432], ["C", 0.5, 0.3333, 0.3432], ["C", 0.6667, 0.6667, 0.3432], ["C", 0.8333, 0.0, 0.3432], ["C", 0.6667, 0.1667, 0.3432], ["C", 0.8333, 0.5, 0.3432], ["C", 0.0, 0.8333, 0.3432], ["C", 0.0, 0.3333, 0.3432], ["H", 0.1667, 0.6667, 0.3212], ["H", 0.3333, 0.0, 0.3212], ["H", 0.1667, 0.1667, 0.3212], ["H", 0.3333, 0.5, 0.3212], ["H", 0.5, 0.8333, 0.3212], ["H", 0.5, 0.3333, 0.3212], ["H", 0.6667, 0.6667, 0.3212], ["H", 0.8333, 0.0, 0.3212], ["H", 0.6667, 0.1667, 0.3212], ["H", 0.8333, 0.5, 0.3212], ["H", 0.0, 0.8333, 0.3212], ["H", 0.0, 0.3333, 0.3212], ["Si", 0.9985, 0.5025, 0.9971], ["Si", 0.1674, 0.8352, 0.9999], ["Si", 0.0019, 0.005, 0.9983], ["Si", 0.1651, 0.3338, 0.9998], ["Si", 0.3299, 0.6667, 0.0008], ["Si", 0.3336, 0.1682, 0.0007], ["Si", 0.4954, 0.4998, 0.9995], ["Si", 0.6561, 0.8308, 0.9964], ["Si", 0.5027, 0.0058, 0.0004], ["Si", 0.6665, 0.3382, 0.0008], ["Si", 0.8327, 0.673, 0.0019], ["Si", 0.8335, 0.1683, 0.9979], ["C", 0.1627, 0.6657, 0.0125], ["C", 0.3344, 0.0021, 0.0134], ["C", 0.1665, 0.1683, 0.0131], ["C", 0.3306, 0.5004, 0.0132], ["C", 0.4978, 0.8356, 0.0125], ["C", 0.4996, 0.3356, 0.0133], ["C", 0.6621, 0.6694, 0.0122], ["C", 0.829, 0.9979, 0.0104], ["C", 0.6694, 0.1715, 0.0128], ["C", 0.8346, 0.5039, 0.0127], ["C", 0.0015, 0.8389, 0.0127], ["C", 0.9981, 0.3358, 0.0117], ["Si", 0.1653, 0.6658, 0.0513], ["Si", 0.3336, 0.0002, 0.0518], ["Si", 0.1664, 0.1667, 0.0516], ["Si", 0.3327, 0.4997, 0.0517], ["Si", 0.5002, 0.8339, 0.0514], ["Si", 0.4999, 0.3338, 0.0518], ["Si", 0.6654, 0.6677, 0.0512], ["Si", 0.8321, 0.9991, 0.0504], ["Si", 0.6675, 0.1676, 0.0515], ["Si", 0.8342, 0.5004, 0.0516], ["Si", 0.0006, 0.8351, 0.0515], ["Si", 0.9995, 0.3341, 0.0509], ["C", 0.1667, 0.5, 0.0646], ["C", 0.3333, 0.8333, 0.0646], ["C", 0.1667, 1.0, 0.0646], ["C", 0.3333, 0.3333, 0.0646], ["C", 0.5, 0.6667, 0.0646], ["C", 0.5, 0.1667, 0.0646], ["C", 0.6667, 0.5, 0.0646], ["C", 0.8333, 0.8333, 0.0646], ["C", 0.6667, 1.0, 0.0646], ["C", 0.8333, 0.3333, 0.0646], ["C", 0.0, 0.6667, 0.0646], ["C", 0.0, 0.1667, 0.0646], ["Si", 0.1667, 0.5, 0.1035], ["Si", 0.3333, 0.8333, 0.1035], ["Si", 0.1667, 1.0, 0.1035], ["Si", 0.3333, 0.3333, 0.1035], ["Si", 0.5, 0.6667, 0.1035], ["Si", 0.5, 0.1667, 0.1035], ["Si", 0.6667, 0.5, 0.1035], ["Si", 0.8333, 0.8333, 0.1035], ["Si", 0.6667, 1.0, 0.1035], ["Si", 0.8333, 0.3333, 0.1035], ["Si", 0.0, 0.6667, 0.1035], ["Si", 0.0, 0.1667, 0.1035], ["C", 0.1667, 0.6667, 0.1164], ["C", 0.3333, 0.0, 0.1164], ["C", 0.1667, 0.1667, 0.1164], ["C", 0.3333, 0.5, 0.1164], ["C", 0.5, 0.8333, 0.1164], ["C", 0.5, 0.3333, 0.1164], ["C", 0.6667, 0.6667, 0.1164], ["C", 0.8333, 0.0, 0.1164], ["C", 0.6667, 0.1667, 0.1164], ["C", 0.8333, 0.5, 0.1164], ["C", 0.0, 0.8333, 0.1164], ["C", 0.0, 0.3333, 0.1164], ["Si", 0.1667, 0.6667, 0.1552], ["Si", 0.3333, 0.0, 0.1552], ["Si", 0.1667, 0.1667, 0.1552], ["Si", 0.3333, 0.5, 0.1552], ["Si", 0.5, 0.8333, 0.1552], ["Si", 0.5, 0.3333, 0.1552], ["Si", 0.6667, 0.6667, 0.1552], ["Si", 0.8333, 0.0, 0.1552], ["Si", 0.6667, 0.1667, 0.1552], ["Si", 0.8333, 0.5, 0.1552], ["Si", 0.0, 0.8333, 0.1552], ["Si", 0.0, 0.3333, 0.1552], ["C", 1.0, 0.5, 0.1681], ["C", 0.1667, 0.8333, 0.1681], ["C", 0.0, 0.0, 0.1681], ["C", 0.1667, 0.3333, 0.1681], ["C", 0.3333, 0.6667, 0.1681], ["C", 0.3333, 0.1667, 0.1681], ["C", 0.5, 0.5, 0.1681], ["C", 0.6667, 0.8333, 0.1681], ["C", 0.5, 1.0, 0.1681], ["C", 0.6667, 0.3333, 0.1681], ["C", 0.8333, 0.6667, 0.1681], ["C", 0.8333, 0.1667, 0.1681], ["Si", 1.0, 0.5, 0.207], ["Si", 0.1667, 0.8333, 0.207], ["Si", 0.0, 0.0, 0.207], ["Si", 0.1667, 0.3333, 0.207], ["Si", 0.3333, 0.6667, 0.207], ["Si", 0.3333, 0.1667, 0.207], ["Si", 0.5, 0.5, 0.207], ["Si", 0.6667, 0.8333, 0.207], ["Si", 0.5, 1.0, 0.207], ["Si", 0.6667, 0.3333, 0.207], ["Si", 0.8333, 0.6667, 0.207], ["Si", 0.8333, 0.1667, 0.207], ["C", 0.1667, 0.6667, 0.2199], ["C", 0.3333, 0.0, 0.2199], ["C", 0.1667, 0.1667, 0.2199], ["C", 0.3333, 0.5, 0.2199], ["C", 0.5, 0.8333, 0.2199], ["C", 0.5, 0.3333, 0.2199], ["C", 0.6667, 0.6667, 0.2199], ["C", 0.8333, 0.0, 0.2199], ["C", 0.6667, 0.1667, 0.2199], ["C", 0.8333, 0.5, 0.2199], ["C", 0.0, 0.8333, 0.2199], ["C", 0.0, 0.3333, 0.2199], ["H", 0.1667, 0.6667, 0.2419], ["H", 0.3333, 0.0, 0.2419], ["H", 0.1667, 0.1667, 0.2419], ["H", 0.3333, 0.5, 0.2419], ["H", 0.5, 0.8333, 0.2419], ["H", 0.5, 0.3333, 0.2419], ["H", 0.6667, 0.6667, 0.2419], ["H", 0.8333, 0.0, 0.2419], ["H", 0.6667, 0.1667, 0.2419], ["H", 0.8333, 0.5, 0.2419], ["H", 0.0, 0.8333, 0.2419], ["H", 0.0, 0.3333, 0.2419], ["O", 0.0715, 0.8159, 0.8695], ["Nb", 0.6942, 0.1503, 0.626], ["O", 0.231, 0.6006, 0.9198], ["O", 0.9778, 0.362, 0.7619], ["O", 0.4451, 0.6022, 0.6404], ["O", 0.527, 0.6364, 0.8514], ["O", 0.9617, 0.5257, 0.8185], ["Nb", 0.8737, 0.9726, 0.6681], ["O", 0.5065, 0.0041, 0.5952], ["O", 0.7299, 0.3146, 0.8557], ["O", 0.5065, 0.4845, 0.5963], ["O", 0.1678, 0.4095, 0.6559], ["O", 0.3313, 0.2694, 0.6453], ["O", 0.6445, 0.516, 0.9227], ["Nb", 0.3473, 0.8603, 0.6208], ["O", 0.999, 0.0205, 0.9092], ["O", 0.007, 0.5153, 0.5977], ["Sc", 0.6848, 0.1771, 0.9401], ["Sc", 0.2842, 0.8689, 0.8839], ["O", 0.8202, 0.3236, 0.6398], ["O", 0.1552, 0.3199, 0.9666], ["O", 0.9635, 0.6624, 0.9208], ["Nb", 0.8791, 0.5036, 0.8535], ["O", 0.0287, 0.0154, 0.5979], ["O", 0.0568, 0.2592, 0.7092], ["Nb", 0.6143, 0.5838, 0.8832], ["O", 0.2531, 0.2565, 0.9208], ["O", 0.807, 0.3796, 0.9211], ["O", 0.7726, 0.0739, 0.6564], ["O", 0.4819, 0.4892, 0.9665], ["O", 0.2013, 0.8637, 0.5959], ["O", 0.1791, 0.842, 0.9671], ["O", 0.8046, 0.8104, 0.648], ["O", 0.381, 0.4773, 0.6971], ["O", 0.855, 0.9144, 0.7037], ["Nb", 0.9246, 0.2141, 0.7363], ["O", 0.2416, 0.6825, 0.642], ["O", 0.3434, 0.986, 0.7575], ["O", 0.9715, 0.6285, 0.659], ["O", 0.499, 0.1901, 0.922], ["Nb", 0.392, 0.6766, 0.8351], ["O", 0.2306, 0.6758, 0.6947], ["O", 0.426, 0.0535, 0.8664], ["O", 0.5344, 0.3832, 0.8799], ["Nb", 0.3833, 0.8429, 0.7734], ["Sc", 0.8601, 0.5164, 0.6243], ["O", 0.0092, 0.5135, 0.8814], ["Sc", 0.2296, 0.2931, 0.6849], ["Nb", 0.1443, 0.7531, 0.6738], ["O", 0.6578, 0.4901, 0.6395], ["Nb", 0.0756, 0.1785, 0.9363], ["O", 0.2365, 0.9176, 0.6465], ["O", 0.2555, 0.5264, 0.8142], ["O", 0.6692, 0.3261, 0.5966], ["O", 0.2023, 0.9354, 0.9134], ["Sc", 0.3973, 0.6449, 0.6825], ["O", 0.3284, 0.661, 0.9674], ["O", 0.6584, 0.818, 0.5961], ["Nb", 0.0371, 0.4842, 0.9199], ["O", 0.6745, 0.1236, 0.8993], ["O", 0.7909, 0.7515, 0.8938], ["O", 0.9873, 0.5051, 0.9626], ["O", 0.6707, 0.3495, 0.9665], ["O", 0.7666, 0.5871, 0.8553], ["O", 0.123, 0.8646, 0.7032], ["O", 0.0701, 0.0812, 0.6597], ["O", 0.2712, 0.1732, 0.7146], ["O", 0.3461, 0.1756, 0.5965], ["O", 0.829, 0.6737, 0.9685], ["O", 0.4246, 0.8726, 0.9191], ["Nb", 0.7973, 0.5304, 0.9422], ["O", 0.8101, 0.1533, 0.596], ["O", 0.3418, 0.1671, 0.967], ["O", 0.5152, 0.0225, 0.9667], ["O", 0.8229, 0.6551, 0.5975], ["O", 0.2116, 0.6787, 0.7693], ["Sc", 0.4434, 0.3368, 0.9392], ["O", 0.7375, 0.1091, 0.7173], ["Nb", 0.2867, 0.0173, 0.7209], ["Sc", 0.0839, 0.5017, 0.792], ["O", 0.1911, 0.3696, 0.5973], ["O", 0.336, 0.693, 0.5959], ["O", 0.2999, 0.7173, 0.8607], ["O", 0.5698, 0.835, 0.6954], ["O", 0.6162, 0.8134, 0.9624], ["Sc", 0.3343, 0.9928, 0.9455], ["O", 0.4981, 0.6383, 0.908], ["O", 0.8784, 0.0455, 0.7538], ["O", 0.0163, 0.025, 0.9648], ["O", 0.013, 0.3002, 0.9178], ["Sc", 0.5953, 0.0203, 0.684], ["O", 0.4302, 0.0385, 0.6983], ["O", 0.451, 0.8397, 0.8094], ["O", 0.512, 0.9425, 0.6441], ["Nb", 0.5766, 0.206, 0.8843], ["Sc", 0.1761, 0.0609, 0.626], ["Nb", 0.257, 0.5129, 0.6262], ["O", 0.8306, 0.1674, 0.9643], ["Nb", 0.4996, 0.325, 0.6252], ["O", 0.538, 0.1859, 0.6397], ["Sc", 0.7043, 0.9053, 0.73], ["Nb", 0.4491, 0.7298, 0.9359], ["O", 0.5181, 0.835, 0.7523], ["Sc", 0.6576, 0.6726, 0.6209], ["Nb", 0.9974, 0.8449, 0.9014]]}, "structure_after_r2scan": {"lattice_angstrom": [[9.228, 5.328, 0.0], [-9.228, 5.328, 0.0], [0.0, 0.0, 48.66]], "sites_fractional": [["Si", 0.002, 0.5008, 0.5645], ["Si", 0.1701, 0.8366, 0.5627], ["Si", 0.0032, 0.0008, 0.5646], ["Si", 0.1692, 0.3355, 0.5633], ["Si", 0.3357, 0.6705, 0.5618], ["Si", 0.336, 0.167, 0.5622], ["Si", 0.5014, 0.4952, 0.5627], ["Si", 0.6653, 0.8294, 0.5635], ["Si", 0.5017, 0.0001, 0.5615], ["Si", 0.6685, 0.3319, 0.5627], ["Si", 0.8323, 0.6641, 0.5641], ["Si", 0.8314, 0.1628, 0.5631], ["C", 0.1671, 0.6675, 0.5504], ["C", 0.3352, 0.0011, 0.5494], ["C", 0.1687, 0.1684, 0.5507], ["C", 0.3361, 0.5019, 0.5507], ["C", 0.502, 0.8342, 0.5496], ["C", 0.502, 0.3313, 0.5496], ["C", 0.6669, 0.664, 0.5502], ["C", 0.8347, 0.9979, 0.5512], ["C", 0.6679, 0.1663, 0.5498], ["C", 0.8353, 0.4995, 0.5508], ["C", 0.0003, 0.8325, 0.5513], ["C", 0.0002, 0.3323, 0.5514], ["Si", 0.1661, 0.6667, 0.5115], ["Si", 0.3336, 0.0002, 0.511], ["Si", 0.1667, 0.1669, 0.5117], ["Si", 0.334, 0.5005, 0.5115], ["Si", 0.5004, 0.8334, 0.5111], ["Si", 0.5005, 0.333, 0.5111], ["Si", 0.6668, 0.666, 0.5116], ["Si", 0.8337, 0.9994, 0.5119], ["Si", 0.6668, 0.1666, 0.5112], ["Si", 0.8337, 0.5, 0.5118], ["Si", 0.9996, 0.8329, 0.512], ["Si", 0.9997, 0.333, 0.5119], ["C", 0.1667, 0.5, 0.4986], ["C", 0.3333, 0.8333, 0.4986], ["C", 0.1667, 1.0, 0.4986], ["C", 0.3333, 0.3333, 0.4986], ["C", 0.5, 0.6667, 0.4986], ["C", 0.5, 0.1667, 0.4986], ["C", 0.6667, 0.5, 0.4986], ["C", 0.8333, 0.8333, 0.4986], ["C", 0.6667, 1.0, 0.4986], ["C", 0.8333, 0.3333, 0.4986], ["C", 0.0, 0.6667, 0.4986], ["C", 0.0, 0.1667, 0.4986], ["Si", 0.1667, 0.5, 0.4597], ["Si", 0.3333, 0.8333, 0.4597], ["Si", 0.1667, 1.0, 0.4597], ["Si", 0.3333, 0.3333, 0.4597], ["Si", 0.5, 0.6667, 0.4597], ["Si", 0.5, 0.1667, 0.4597], ["Si", 0.6667, 0.5, 0.4597], ["Si", 0.8333, 0.8333, 0.4597], ["Si", 0.6667, 1.0, 0.4597], ["Si", 0.8333, 0.3333, 0.4597], ["Si", 0.0, 0.6667, 0.4597], ["Si", 0.0, 0.1667, 0.4597], ["C", 0.1667, 0.6667, 0.4467], ["C", 0.3333, 0.0, 0.4467], ["C", 0.1667, 0.1667, 0.4467], ["C", 0.3333, 0.5, 0.4467], ["C", 0.5, 0.8333, 0.4467], ["C", 0.5, 0.3333, 0.4467], ["C", 0.6667, 0.6667, 0.4467], ["C", 0.8333, 0.0, 0.4467], ["C", 0.6667, 0.1667, 0.4467], ["C", 0.8333, 0.5, 0.4467], ["C", 0.0, 0.8333, 0.4467], ["C", 0.0, 0.3333, 0.4467], ["Si", 0.1667, 0.6667, 0.4079], ["Si", 0.3333, 0.0, 0.4079], ["Si", 0.1667, 0.1667, 0.4079], ["Si", 0.3333, 0.5, 0.4079], ["Si", 0.5, 0.8333, 0.4079], ["Si", 0.5, 0.3333, 0.4079], ["Si", 0.6667, 0.6667, 0.4079], ["Si", 0.8333, 0.0, 0.4079], ["Si", 0.6667, 0.1667, 0.4079], ["Si", 0.8333, 0.5, 0.4079], ["Si", 0.0, 0.8333, 0.4079], ["Si", 0.0, 0.3333, 0.4079], ["C", 1.0, 0.5, 0.3951], ["C", 0.1667, 0.8333, 0.3951], ["C", 0.0, 0.0, 0.3951], ["C", 0.1667, 0.3333, 0.3951], ["C", 0.3333, 0.6667, 0.3951], ["C", 0.3333, 0.1667, 0.3951], ["C", 0.5, 0.5, 0.3951], ["C", 0.6667, 0.8333, 0.3951], ["C", 0.5, 1.0, 0.3951], ["C", 0.6667, 0.3333, 0.3951], ["C", 0.8333, 0.6667, 0.3951], ["C", 0.8333, 0.1667, 0.3951], ["Si", 1.0, 0.5, 0.3562], ["Si", 0.1667, 0.8333, 0.3562], ["Si", 0.0, 0.0, 0.3562], ["Si", 0.1667, 0.3333, 0.3562], ["Si", 0.3333, 0.6667, 0.3562], ["Si", 0.3333, 0.1667, 0.3562], ["Si", 0.5, 0.5, 0.3562], ["Si", 0.6667, 0.8333, 0.3562], ["Si", 0.5, 1.0, 0.3562], ["Si", 0.6667, 0.3333, 0.3562], ["Si", 0.8333, 0.6667, 0.3562], ["Si", 0.8333, 0.1667, 0.3562], ["C", 0.1667, 0.6667, 0.3432], ["C", 0.3333, 0.0, 0.3432], ["C", 0.1667, 0.1667, 0.3432], ["C", 0.3333, 0.5, 0.3432], ["C", 0.5, 0.8333, 0.3432], ["C", 0.5, 0.3333, 0.3432], ["C", 0.6667, 0.6667, 0.3432], ["C", 0.8333, 0.0, 0.3432], ["C", 0.6667, 0.1667, 0.3432], ["C", 0.8333, 0.5, 0.3432], ["C", 0.0, 0.8333, 0.3432], ["C", 0.0, 0.3333, 0.3432], ["H", 0.1667, 0.6667, 0.3212], ["H", 0.3333, 0.0, 0.3212], ["H", 0.1667, 0.1667, 0.3212], ["H", 0.3333, 0.5, 0.3212], ["H", 0.5, 0.8333, 0.3212], ["H", 0.5, 0.3333, 0.3212], ["H", 0.6667, 0.6667, 0.3212], ["H", 0.8333, 0.0, 0.3212], ["H", 0.6667, 0.1667, 0.3212], ["H", 0.8333, 0.5, 0.3212], ["H", 0.0, 0.8333, 0.3212], ["H", 0.0, 0.3333, 0.3212], ["Si", 0.9962, 0.5009, 0.0002], ["Si", 0.1657, 0.833, 0.0006], ["Si", 0.0028, 0.0026, 0.999], ["Si", 0.1628, 0.3301, 0.9992], ["Si", 0.3299, 0.6636, 0.0006], ["Si", 0.334, 0.1673, 0.0014], ["Si", 0.4963, 0.4998, 0.9998], ["Si", 0.6634, 0.8309, 0.9994], ["Si", 0.499, 0.0014, 0.0001], ["Si", 0.6654, 0.3347, 0.0004], ["Si", 0.832, 0.6684, 0.0015], ["Si", 0.8314, 0.1651, 0.9986], ["C", 0.1651, 0.6654, 0.0129], ["C", 0.3331, 1.0, 0.0136], ["C", 0.1667, 0.1672, 0.0132], ["C", 0.3297, 0.4975, 0.0128], ["C", 0.4982, 0.833, 0.0123], ["C", 0.5, 0.3356, 0.013], ["C", 0.6637, 0.6663, 0.0128], ["C", 0.8321, 0.9982, 0.0115], ["C", 0.6663, 0.1676, 0.0125], ["C", 0.8306, 0.5005, 0.0137], ["C", 0.9992, 0.8349, 0.0128], ["C", 0.9976, 0.333, 0.012], ["Si", 0.1664, 0.6661, 0.0517], ["Si", 0.3334, 0.9999, 0.0519], ["Si", 0.1664, 0.1666, 0.0517], ["Si", 0.3322, 0.4989, 0.0516], ["Si", 0.4998, 0.8334, 0.0515], ["Si", 0.5002, 0.334, 0.0518], ["Si", 0.666, 0.6666, 0.0517], ["Si", 0.833, 0.9994, 0.051], ["Si", 0.6667, 0.167, 0.0514], ["Si", 0.8326, 0.4996, 0.052], ["Si", 0.0, 0.8341, 0.0516], ["Si", 0.9995, 0.3331, 0.0511], ["C", 0.1667, 0.5, 0.0646], ["C", 0.3333, 0.8333, 0.0646], ["C", 0.1667, 1.0, 0.0646], ["C", 0.3333, 0.3333, 0.0646], ["C", 0.5, 0.6667, 0.0646], ["C", 0.5, 0.1667, 0.0646], ["C", 0.6667, 0.5, 0.0646], ["C", 0.8333, 0.8333, 0.0646], ["C", 0.6667, 1.0, 0.0646], ["C", 0.8333, 0.3333, 0.0646], ["C", 0.0, 0.6667, 0.0646], ["C", 0.0, 0.1667, 0.0646], ["Si", 0.1667, 0.5, 0.1035], ["Si", 0.3333, 0.8333, 0.1035], ["Si", 0.1667, 1.0, 0.1035], ["Si", 0.3333, 0.3333, 0.1035], ["Si", 0.5, 0.6667, 0.1035], ["Si", 0.5, 0.1667, 0.1035], ["Si", 0.6667, 0.5, 0.1035], ["Si", 0.8333, 0.8333, 0.1035], ["Si", 0.6667, 1.0, 0.1035], ["Si", 0.8333, 0.3333, 0.1035], ["Si", 0.0, 0.6667, 0.1035], ["Si", 0.0, 0.1667, 0.1035], ["C", 0.1667, 0.6667, 0.1164], ["C", 0.3333, 0.0, 0.1164], ["C", 0.1667, 0.1667, 0.1164], ["C", 0.3333, 0.5, 0.1164], ["C", 0.5, 0.8333, 0.1164], ["C", 0.5, 0.3333, 0.1164], ["C", 0.6667, 0.6667, 0.1164], ["C", 0.8333, 0.0, 0.1164], ["C", 0.6667, 0.1667, 0.1164], ["C", 0.8333, 0.5, 0.1164], ["C", 0.0, 0.8333, 0.1164], ["C", 0.0, 0.3333, 0.1164], ["Si", 0.1667, 0.6667, 0.1552], ["Si", 0.3333, 0.0, 0.1552], ["Si", 0.1667, 0.1667, 0.1552], ["Si", 0.3333, 0.5, 0.1552], ["Si", 0.5, 0.8333, 0.1552], ["Si", 0.5, 0.3333, 0.1552], ["Si", 0.6667, 0.6667, 0.1552], ["Si", 0.8333, 0.0, 0.1552], ["Si", 0.6667, 0.1667, 0.1552], ["Si", 0.8333, 0.5, 0.1552], ["Si", 0.0, 0.8333, 0.1552], ["Si", 0.0, 0.3333, 0.1552], ["C", 1.0, 0.5, 0.1681], ["C", 0.1667, 0.8333, 0.1681], ["C", 0.0, 0.0, 0.1681], ["C", 0.1667, 0.3333, 0.1681], ["C", 0.3333, 0.6667, 0.1681], ["C", 0.3333, 0.1667, 0.1681], ["C", 0.5, 0.5, 0.1681], ["C", 0.6667, 0.8333, 0.1681], ["C", 0.5, 1.0, 0.1681], ["C", 0.6667, 0.3333, 0.1681], ["C", 0.8333, 0.6667, 0.1681], ["C", 0.8333, 0.1667, 0.1681], ["Si", 1.0, 0.5, 0.207], ["Si", 0.1667, 0.8333, 0.207], ["Si", 0.0, 0.0, 0.207], ["Si", 0.1667, 0.3333, 0.207], ["Si", 0.3333, 0.6667, 0.207], ["Si", 0.3333, 0.1667, 0.207], ["Si", 0.5, 0.5, 0.207], ["Si", 0.6667, 0.8333, 0.207], ["Si", 0.5, 1.0, 0.207], ["Si", 0.6667, 0.3333, 0.207], ["Si", 0.8333, 0.6667, 0.207], ["Si", 0.8333, 0.1667, 0.207], ["C", 0.1667, 0.6667, 0.2199], ["C", 0.3333, 0.0, 0.2199], ["C", 0.1667, 0.1667, 0.2199], ["C", 0.3333, 0.5, 0.2199], ["C", 0.5, 0.8333, 0.2199], ["C", 0.5, 0.3333, 0.2199], ["C", 0.6667, 0.6667, 0.2199], ["C", 0.8333, 0.0, 0.2199], ["C", 0.6667, 0.1667, 0.2199], ["C", 0.8333, 0.5, 0.2199], ["C", 0.0, 0.8333, 0.2199], ["C", 0.0, 0.3333, 0.2199], ["H", 0.1667, 0.6667, 0.2419], ["H", 0.3333, 0.0, 0.2419], ["H", 0.1667, 0.1667, 0.2419], ["H", 0.3333, 0.5, 0.2419], ["H", 0.5, 0.8333, 0.2419], ["H", 0.5, 0.3333, 0.2419], ["H", 0.6667, 0.6667, 0.2419], ["H", 0.8333, 0.0, 0.2419], ["H", 0.6667, 0.1667, 0.2419], ["H", 0.8333, 0.5, 0.2419], ["H", 0.0, 0.8333, 0.2419], ["H", 0.0, 0.3333, 0.2419], ["O", 0.0579, 0.8313, 0.8633], ["Nb", 0.6954, 0.1403, 0.6274], ["O", 0.193, 0.5867, 0.9124], ["O", 0.9758, 0.2891, 0.7595], ["O", 0.4289, 0.5821, 0.64], ["O", 0.5057, 0.5897, 0.8535], ["O", 0.9102, 0.4475, 0.8079], ["Nb", 0.8746, 0.962, 0.6685], ["O", 0.4989, 0.9947, 0.5957], ["O", 0.6759, 0.2443, 0.8487], ["O", 0.5019, 0.4752, 0.5964], ["O", 0.1636, 0.3934, 0.6565], ["O", 0.3302, 0.2498, 0.6463], ["O", 0.6703, 0.4851, 0.9218], ["Nb", 0.3432, 0.8466, 0.6205], ["O", 0.0124, 0.9989, 0.9105], ["O", 0.0056, 0.5065, 0.5981], ["Sc", 0.6765, 0.1602, 0.9408], ["Sc", 0.3068, 0.7925, 0.8937], ["O", 0.8187, 0.3143, 0.6405], ["O", 0.1521, 0.3117, 0.9657], ["O", 0.9625, 0.6312, 0.9137], ["Nb", 0.8264, 0.4276, 0.8427], ["O", 0.0228, 0.0085, 0.5978], ["O", 0.0138, 0.1718, 0.7027], ["Nb", 0.6136, 0.5466, 0.884], ["O", 0.2702, 0.2341, 0.9231], ["O", 0.8409, 0.3609, 0.9251], ["O", 0.7627, 0.0584, 0.6585], ["O", 0.4893, 0.5014, 0.9659], ["O", 0.1948, 0.8595, 0.5966], ["O", 0.1732, 0.8388, 0.9677], ["O", 0.7961, 0.8092, 0.646], ["O", 0.3502, 0.437, 0.6991], ["O", 0.8261, 0.8653, 0.701], ["Nb", 0.9032, 0.1412, 0.734], ["O", 0.2268, 0.6647, 0.6418], ["O", 0.3258, 0.932, 0.7569], ["O", 0.9547, 0.6151, 0.6581], ["O", 0.4933, 0.1653, 0.9221], ["Nb", 0.3701, 0.6198, 0.8346], ["O", 0.2034, 0.6435, 0.6944], ["O", 0.414, 0.984, 0.8714], ["O", 0.5301, 0.3435, 0.8801], ["Nb", 0.3602, 0.7841, 0.7722], ["Sc", 0.8499, 0.5049, 0.6228], ["O", 0.9717, 0.4468, 0.8677], ["Sc", 0.2172, 0.2513, 0.6842], ["Nb", 0.1293, 0.7315, 0.6729], ["O", 0.6486, 0.4789, 0.6399], ["Nb", 0.0896, 0.1654, 0.9359], ["O", 0.2344, 0.9013, 0.6471], ["O", 0.2251, 0.4642, 0.8156], ["O", 0.6676, 0.326, 0.5968], ["O", 0.205, 0.8834, 0.912], ["Sc", 0.3605, 0.5977, 0.6821], ["O", 0.3368, 0.655, 0.9665], ["O", 0.6503, 0.8109, 0.5964], ["Nb", 0.0165, 0.4342, 0.905], ["O", 0.6821, 0.1203, 0.8995], ["O", 0.7854, 0.7176, 0.8916], ["O", 0.9785, 0.5108, 0.9671], ["O", 0.6663, 0.3415, 0.9658], ["O", 0.7508, 0.5402, 0.8515], ["O", 0.1094, 0.8392, 0.7034], ["O", 0.0708, 0.0498, 0.6589], ["O", 0.2619, 0.1437, 0.717], ["O", 0.3432, 0.1692, 0.5963], ["O", 0.8292, 0.6639, 0.9676], ["O", 0.469, 0.821, 0.9193], ["Nb", 0.8406, 0.532, 0.9433], ["O", 0.809, 0.1485, 0.5968], ["O", 0.3475, 0.1702, 0.9679], ["O", 0.5001, 0.0104, 0.9661], ["O", 0.8181, 0.6498, 0.5978], ["O", 0.1878, 0.6204, 0.7685], ["Sc", 0.474, 0.3407, 0.9397], ["O", 0.7092, 0.0506, 0.719], ["Nb", 0.2737, 0.9838, 0.7217], ["Sc", 0.0654, 0.4363, 0.7894], ["O", 0.1838, 0.3554, 0.5972], ["O", 0.3315, 0.6831, 0.5961], ["O", 0.2816, 0.6694, 0.8592], ["O", 0.5358, 0.7867, 0.695], ["O", 0.6407, 0.8086, 0.9649], ["Sc", 0.3191, 0.994, 0.9458], ["O", 0.4866, 0.5672, 0.9117], ["O", 0.8554, 0.9738, 0.7516], ["O", 0.0195, 0.0191, 0.9655], ["O", 0.0316, 0.2714, 0.9106], ["Sc", 0.5748, 0.9773, 0.6846], ["O", 0.4159, 0.0053, 0.6987], ["O", 0.4263, 0.7789, 0.808], ["O", 0.501, 0.9182, 0.6444], ["Nb", 0.5517, 0.1592, 0.8832], ["Sc", 0.1717, 0.0376, 0.6239], ["Nb", 0.2402, 0.4964, 0.6258], ["O", 0.8217, 0.1561, 0.9653], ["Nb", 0.495, 0.3135, 0.6248], ["O", 0.5368, 0.173, 0.6392], ["Sc", 0.672, 0.839, 0.7283], ["Nb", 0.484, 0.6888, 0.9414], ["O", 0.4924, 0.766, 0.7521], ["Sc", 0.6466, 0.6626, 0.6206], ["Nb", 0.0056, 0.8275, 0.897]]}, "definitions": "The barrier for holes is the channel's valence edge less the insulator's, and that for electrons is the insulator's conduction edge less the channel's. By our own rule, the glass's valence edge passes over one filled level for every 20 anions, which in oxides usually puts it 0.2 to 0.7 eV under the highest, and with nitrogen can put it further. Its conduction edge passes over up to as many empty levels that are spread over fewer than ten atoms.", "run_times": ["r²SCAN and HSE06 on the channel's crystal (8 atoms): 8 s on 16 vCPUs (Intel Xeon).", "melt, quench and vibrations of the glass with PET-MAD, 6 runs (99 atoms): 2,027 to 2,210 s each on 4 vCPUs (AMD EPYC).", "r²SCAN relaxation of the glass in the DFT code, 6 runs (99 atoms): 274 to 519 s each on 16 vCPUs (AMD EPYC, Intel Xeon).", "levels of the glass in the DFT code, once with HSE06 and twice with dielectric-dependent PBE0, 6 runs (99 atoms): 221 to 609 s each on 16 vCPUs (AMD EPYC, Intel Xeon).", "melt and quench of the insulator on the channel with PET-MAD, 10 runs (273 atoms): 717 to 2,547 s each on 16 vCPUs (AMD EPYC, Intel Xeon).", "r²SCAN relaxation of the stack in the DFT code, 10 runs (369 atoms): 213 to 732 s each on 16 vCPUs (AMD EPYC, Intel Xeon)."]}